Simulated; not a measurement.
{"formula": "LiBaCuF6", "space_group": "P312", "property": "magnetic ground state among collinear orders", "method": {"name": "r²SCAN", "program": "dft", "known_error": "On insulators without a U in our tests, it told rightly whether a magnet has a net moment or is an antiferromagnet in 124 of 135, missed measured ordered moments by 0.4 μB on average, and gave an order to 9 of 22 that really have none. Its competing phases and elements may have used any of our builds. Put on one zero, their energies agreed within 0.13 meV per atom in nine of ten, but about one magnetic run in fifty ended in another state."}, "notes": ["The moments are spins alone, and a site's is that within a sphere whose radius is about 0.4 of its atom's shortest bond."], "caution": "Some of these results are doubtful; see the notes after them.", "values": {"magnetic_order": "antiferromagnetic", "kind_of_order_is_decided_in_this_method": true, "net_moment_μB_per_formula_unit": 0.0, "site_moments_μB": {"Cu": [1.22, -1.22], "F": [0.12, -0.12]}, "list_of_orders": [{"order": "the ground state's order (spins opposed in 2/3 of the Cu–Cu pairs at 5.19 Å and none at 5.55 Å)", "energy_meV_per_magnetic_atom": -0.6}, {"order": "spins opposed in 2/3 of the Cu–Cu pairs at 5.19 Å and all at 5.55 Å", "energy_meV_per_magnetic_atom": -0.6}, {"order": "spins opposed in none of the Cu–Cu pairs at 5.19 Å and all at 5.55 Å", "energy_meV_per_magnetic_atom": -0.2}, {"order": "parallel spins", "energy_meV_per_magnetic_atom": 0}]}, "structure": {"cell": {"a": 5.191, "c": 5.552}, "sites": [["Li", "1a", 0, 0, 0], ["Ba", "1d", "1/3", "2/3", 0.5], ["Cu", "1e", "2/3", "1/3", 0], ["F", "6l", 0.3519, 0.0559, 0.1965]], "relaxed_in": "r²SCAN", "starting_structure": "a calculated one from the Alexandria database"}, "ground_state": {"method": "r²SCAN", "program": "dft", "energy_above_hull_meV_per_atom": 21}, "notes_on_the_results": {"notes": ["By their coarse meshes of k-points, the list's energies can be several meV off.", "The lowest orders that were compared lie within 1 meV per magnetic atom of each other, so in this method the crystal would order only below about 10 K, if at all, unless other pairs of spins couple more strongly.", "Spins are opposed in 2/3 of the Cu–Cu pairs at 5.19 Å and in none at 5.55 Å. The spins form alternating (100) layers, 4.5 Å apart.", "This is the lowest state found from five collinear starts. The list's distances and energies, per Cu, are from rougher runs with fewer k-points, on the structure relaxed from parallel spins. With the full k-points, and relaxed only where that promised a gain, this state lies 0.6 meV per Cu below parallel spins. Relaxing this order promised next to no gain, so its structure is the one to which the parallel start relaxed. The list leaves out the state without moments, which lies at +1192.", "Without a U, the gap in r²SCAN of a compound with moments on an open d shell can be several times too narrow."]}}